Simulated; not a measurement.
{"film": "amorphous In₂O₃", "guest": "Rb", "method": "Plane-wave PAW DFT in our DFT code, at Γ, in fixed periodic cells with one added atom of the guest. Many starts were proposed by a learned potential, and r²SCAN found every structure here, with a cutoff of 330 eV, coarse grids and a held total spin. Energies are single points at those structures, with a free spin and the program's search for lower electronic states, in r²SCAN, r²SCAN+rVV10 and PBEsol at 570 eV, and in HSE06 and DD-PBE0 at 510 eV. (The cutoffs are smooth, and the program's warnings quote their upper ends, 10% higher.) Another method may prefer another site, spin or path than r²SCAN's. DD-PBE0 is PBE0 with 1/ε∞ of exact exchange, here 0.23. A full shell with a wide gap was tested for a magnetic state only in r²SCAN. There is no spin–orbit coupling, and no thermal or zero-point term. A cell's highest filled and lowest empty Kohn–Sham levels are given where they lie at the guest, shifted for its images, which can put them outside the gap.", "cells": "The film is modelled by 6 periodic cells, with no surface, which were chosen from 8 for a low energy and a wide gap. First the learned potential PET-MAD-S 1.6 quenched them from the melt at a median rate of about 60 K/ps, with springs to keep hot anions from pairing. r²SCAN, in an earlier build of our DFT code, then aged each by keeping whichever of over 100 local disturbances lowered it, and r²SCAN+rVV10 relaxed it to zero stress. This record uses 2 of them.", "check_against_measurements": "We found no measured energy of solution or charge level to check these against. Ten ions' bonds in silica, two silicate glasses and As₂Se₃ were a mean of 3.7% from those in X-ray absorption, and mostly too long, which missed our mark of 3%. The measured ions have compensating charges nearby, which these lack, and six are in a glass of another composition.", "known_errors": "Cells scatter by a median 0.14 eV, and in 10 trials another seed's first search moved the stablest energy by a mean of 0.15 eV (each about 6% of a typical one), and at worst by 0.65 eV. In cells four times as large, 9 energies at charge +1 moved by a mean of 0.02 eV (about 1%), 16 at +2 by 0.10 eV (2%), and 10 at higher charges by 0.25 eV (5%), and at worst by 0.53 eV. About a tenth of charged sites have a potential that is centred away from the guest, and can be further off. VASP's r²SCAN, at the same structures, differed from 21 energies of solution by a mean of 0.04 eV (1.5%). A search twice as hard found a site over 0.1 eV lower for 16 of 81 charges, and ended that much higher for 3. Real films have rarer and deeper sites, and other defects, than a few small cells do, and their density may differ.", "film_alone": {"atoms_in_a_cell": {"In": 42, "O": 63}, "density_g_per_cm3": 7.13, "r²SCAN_permittivity_at_Γ_as_a_median_of_three_cells": {"static": 15.25, "optical": 4.4}, "gap_at_Γ_eV": {"r²SCAN": 1.14, "r²SCAN+rVV10": 1.1, "PBEsol": 0.56, "HSE06": 2.1, "DD-PBE0": 2.64}}, "definitions": "An energy of solution is that of moving one atom from its own crystal (bcc Rb, relaxed in each semilocal method on a dense mesh), or from the vacuum, to the lowest site found in a cell. Any electrons go to or from the middle of that method's gap. A real contact sets another Fermi level, and each eV higher adds the charge × 1 eV, so a negative energy needn't mean that the metal dissolves. A charge is the whole cell's, and needn't be the guest's oxidation state. Its images are corrected by Kumagai and Oba's scheme. Charges from 0 to +1 were tried. A learned potential relaxed over 100 starts in a cell, in its voids and its bonds, and at each charge r²SCAN relaxed the lowest few and some others. The guest replaces no atom, so a slow reaction with the film could end lower. A charge has values only if r²SCAN leaves no loose electron, hole or spin in the film in at least half of the cells, though the film's own bonds may take up or give a pair of electrons. A level under 0 or over the gap lies in a band. Two of the film's atoms count as bonded up to 0.33 Å over their covalent radii's sum, unless both are Si, Ge, B or P and they share two or more N, O or C neighbours. A bond is listed as broken or made only if their distance also changes by over 0.5 Å, and a metal's contacts with metals, Si or Ge aren't listed.", "stablest_charge_at_mid-gap": {"r²SCAN": "+1", "r²SCAN+rVV10": "+1", "PBEsol": "+1", "HSE06": "+1", "DD-PBE0": "+1"}, "its_mean_energy_of_solution_eV": {"from_its_crystal": {"r²SCAN": -1.04, "r²SCAN+rVV10": -1.41, "PBEsol": -1.26}, "from_the_free_atom": {"r²SCAN": -1.78, "r²SCAN+rVV10": -2.23, "PBEsol": -2.09, "HSE06": -1.77, "DD-PBE0": -1.76}}, "references'_moments_μB": {"the_free_atom": 1.0}, "methods_agree_on": {"the_sign_from_its_crystal": true, "the_sign_from_the_free_atom": true}, "by_charge": {"+1": {"mean_from_its_crystal_eV": {"r²SCAN": -1.04, "r²SCAN+rVV10": -1.41, "PBEsol": -1.26}, "mean_from_the_free_atom_eV": {"r²SCAN": -1.78, "r²SCAN+rVV10": -2.23, "PBEsol": -2.09, "HSE06": -1.77, "DD-PBE0": -1.76}, "r²SCAN_lowest_sites": {"cell 1": {"from_its_crystal_eV": -0.25, "charge_correction_in_that_eV": 0.18, "film's_bonds_changed": {"broken": {"In–O": 2}}, "neighbours_Å": "O 2.50, O 2.51, O 2.52, O 2.71, O 2.72, In 2.76, O 2.85, O 2.95, In 3.02, O 3.18", "guest's_Bader_charge_e": 0.78, "cell's_moment_μB": 0, "atoms_within_3.6_Å_of_the_guest_xyz": "O 1.68 -1.85 0.23; O -2.22 -0.36 1.11; O 1.54 1.27 1.55; O 0.60 2.20 -1.46; O 0.86 -0.48 -2.53; In -0.76 0.89 -2.50; O -1.36 2.27 1.05; O 0.24 -1.27 2.65; In 0.05 -2.77 1.07; In -1.05 0.45 2.80; In 2.28 2.20 -0.11; O -1.75 -1.04 -2.44; In 2.63 -1.30 -1.59; O -2.32 1.91 -1.59; In -3.26 1.37 0.49"}, "cell 2": {"from_its_crystal_eV": -1.83, "charge_correction_in_that_eV": 0.16, "film's_bonds_changed": {"broken": {"In–O": 6}, "made": {"In–O": 7}}, "neighbours_Å": "O 2.59, O 2.64, O 2.68, O 2.76, O 2.77, O 2.86, O 3.01, O 3.37", "guest's_Bader_charge_e": 0.82, "cell's_moment_μB": 0, "atoms_within_3.6_Å_of_the_guest_xyz": "O -0.76 1.11 2.22; O 1.81 -0.77 -1.75; O 2.14 1.05 1.23; O -0.33 2.07 -1.81; O -0.49 -1.83 2.02; O -1.20 -2.43 -0.94; O -2.92 -0.03 0.74; In 0.53 -2.24 -2.25; In 1.12 0.87 -2.95; O -0.71 -0.24 -3.29; In -2.34 2.05 1.33; In -2.96 -1.38 -0.94; In -1.98 -0.57 2.71; O 2.66 1.75 -1.53; In 1.10 1.71 2.95"}}}}, "charges_with_no_value": {"0": "In r²SCAN an electron lies in the film, away from the guest, in most or all of the cells."}, "run_times": ["the guest's starting places, by geometry alone, 2 runs: 5 to 6 s each on 4 vCPUs (AMD EPYC 9755).", "relaxations with a learned potential, and not DFT, 8 runs (106 atoms): 4 to 23 s each on one shared H100.", "relaxations at each charge, in r²SCAN at the searches' cutoff, in our DFT code, 2 runs (106 atoms): 29 to 51 s each on one H100.", "single points in r²SCAN, then r²SCAN+rVV10, then PBEsol, with the search for lower states, in our DFT code, 4 runs (105 to 106 atoms): 98 to 188 s each on 8 vCPUs (AMD EPYC, AMD EPYC 9755).", "single points in HSE06, then DD-PBE0, with the search for lower states, in our DFT code, 2 runs (105 atoms): 24 to 28 s each on one H200.", "single points in HSE06, then DD-PBE0, with the search for lower states, in our DFT code, 2 runs (106 atoms): 27 to 36 s each on one H100.", "relaxations of the film with the guest taken out, in r²SCAN at the searches' cutoff, in our DFT code, 2 runs (105 atoms): 61 to 71 s each on 4 vCPUs (AMD EPYC 9755).", "relaxations at each charge, in r²SCAN at the searches' cutoff, in our DFT code: 1 s on 4 vCPUs (AMD EPYC 9755).", "single points in r²SCAN, with the search for lower states, in our DFT code (105 atoms): 74 s on 8 vCPUs (AMD EPYC 9755).", "the free atom in r²SCAN, in our DFT code (1 atoms): 24 s on 8 vCPUs (AMD EPYC).", "the free atom in r²SCAN+rVV10, in our DFT code (1 atoms): 31 s on 8 vCPUs (AMD EPYC).", "the free atom in PBEsol, in our DFT code (1 atoms): 10 s on 8 vCPUs (AMD EPYC).", "the free atom in HSE06, in our DFT code (1 atoms): 27 s on 8 vCPUs (AMD EPYC).", "the free atom in DD-PBE0, in our DFT code (1 atoms): 44 s on 8 vCPUs (AMD EPYC 9755).", "the guest's own crystal, relaxed in r²SCAN, in our DFT code (1 atoms): 12 s on 8 vCPUs (AMD EPYC).", "the guest's own crystal, relaxed in r²SCAN+rVV10, in our DFT code (1 atoms): 15 s on 8 vCPUs (AMD EPYC).", "the guest's own crystal, relaxed in PBEsol, in our DFT code (1 atoms): 9 s on 8 vCPUs (AMD EPYC)."]}